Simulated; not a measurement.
{"formula": "BaSrCaWO6", "space_group": "F-43m", "property": "refractive index and optical absorption", "method": {"name": "r²SCAN by independent particles, moved to HSE06's gap, without excitons, local fields, phonons or spin–orbit coupling", "program": "dft", "known_error": "In our tests on 54 crystals with direct gaps over 1.2 eV, it missed the refractive index measured below the gap by 3% on average, while Abbe numbers were about a quarter too high, and absorption near the edge was often only half the measured."}, "notes": ["If p, d or f levels of W form a band edge, spin–orbit coupling mixes them, which can brighten a weak or forbidden transition, though not one that parity forbids.", "The onsets share the error of HSE06's gap. In our tests on 35 oxides of early transition metals to which it gave over 4 eV, HSE06's gap was always wider than the measured one, mostly an edge of absorption, by 1.0 eV on average.", "The remaining notes are on the crystal's structure and ground state.", "In a wide-gap oxide of Ti, V, Nb, Ta, Mo or W, the gap in r²SCAN is typically 0 to 15% below the measured edge of absorption, by our tests."], "structure": {"cell": {"a": 8.336}, "sites": [["Ba", "4a", 0, 0, 0], ["Sr", "4b", 0.5, 0.5, 0.5], ["Ca", "4c", 0.25, 0.25, 0.25], ["W", "4d", 0.75, 0.75, 0.75], ["O", "24g", 0.52, 0.25, 0.25]], "relaxed_in": "r²SCAN", "starting_structure": "a calculated one from the Materials Project"}, "values": {"refractive_index_at_long_wavelengths": 2.03, "electronic_permittivity": 4.11, "refractive_index_at_589_nm": 2.08, "abbe_number": 27, "onset_of_direct_absorption_at_1_per_μm_eV": 4.68, "onset_above_band_gap_eV": 0.41, "onset_of_direct_absorption_at_10_per_μm_eV": 4.87, "direct_absorption_at_589_nm_per_μm": 0, "efficiency_of_an_ideal_solar_cell_0.5_μm_thick_by_direct_absorption_percent": 0.0}, "ground_state": {"method": "r²SCAN", "program": "dft", "energy_above_hull_meV_per_atom": 38, "magnetic_order": "none"}, "notes_on_the_results": {"notes": ["Every transition is moved up by 1.00 eV, which makes the least direct gap 4.33 eV, as in HSE06. The band gap in HSE06 is 4.27 eV, and without phonons nothing is absorbed between the two.", "The transition across r²SCAN's least direct gap, at X, is forbidden or nearly so: its Kane energy 2|p|²/m is under 0.01 eV. The first transition at that point whose mean Kane energy is 1 eV or more lies 0.53 eV higher.", "Direct absorption that is under 1 per μm, but can still matter in a thick piece, begins at the least direct gap of 4.33 eV.", "Up to 11 eV, the mean ε₂, smoothed by 0.1 eV, has peaks of 7.8 at 5.9 eV and 4.6 at 9.0 eV.", "The remaining notes are on the crystal's structure and ground state.", "Another structure of this formula, one from the Materials Project in space group Cm, lies 25 meV per atom below the crystal."]}, "run_times": {"this_property": ["HSE06 single point (10 atoms, 4×4×4 k-mesh): 7 s on 16 vCPUs (AMD EPYC).", "r²SCAN single point with independent-particle optics (10 atoms, 5×5×5 k-mesh, 92 bands, k·p interpolation between the k-points): 28 s on 4 vCPUs (AMD EPYC).", "r²SCAN single point with independent-particle optics (10 atoms, 5×5×5 k-mesh, 1 k-point for the optics, 37 empty bands): 10 s on 4 vCPUs (AMD EPYC).", "Together these used 4.4 vCPU-minutes."]}}